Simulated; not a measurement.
{"material": "P6₂22 NbSi₂(10-11) on P6₃/mmc Ti₂AlN(0001)", "family": "joints between two conductors", "design": {"substrate": "Ti2AlN", "film": "NbSi2", "fit": 1}, "method": "One abrupt interface between two stoichiometric slabs in vacuum, at 0 K, with the film strained to the substrate. Indices are on the axes of each space group's standard setting. Each crystal was relaxed beforehand in r²SCAN+rVV10 in VASP. The learned potential PET-MAD ranked its faces and endings, and with D3 chose the arrangement, and but for magnetic metals and some other magnets set the film's thinning and inner displacements and each slab's far face, which DFT holds as they are. r²SCAN+rVV10 in our DFT code (PAW, 480 eV, dipole correction) relaxed up to 6 Å on each side of the interface, and the same atoms of each slab alone, for up to three pairs of endings. The values are those of the pair with the highest work of separation less the cost of its two cuts, which is the potential's less what the bare slabs gain in DFT.", "check_against_measurements": {"summary": "The works were compared with published values for 30 pairs. The 6 pairs of solid elements, whose values rest on estimated surface energies, were 0.27 J/m² off (root mean square), but the 24 of a metal on a carbide, nitride or boride, mostly measured as liquid drops and then raised by 28% (the median by which the solid metals' calculated surface energies exceed their liquids' measured surface tensions), were 1.3 J/m² too high on average, and their differences hardly beat predicting none (1.15 against 1.26 J/m²). The work functions of 41 faces, nearly all of elements, were 0.31 eV off, and 0.11 eV too low on average. Works between other compounds, and the distance, are unchecked. About a fifth of the library was added after this comparison: most of its magnets, ordered alloys and semimetals, every crystal of over 24 atoms, and those with Pr, Nd or a noble gas.", "properties": {"work of separation": {"bar": "missed, with an error in a change of 1.18 J/m², against a bar of 0.45 and 1.44 for predicting no change", "least_change_taken_as_resolved": "1.45 J/m²"}, "contact potential": {"bar": "missed, with an error in a change of 0.41 eV, against a bar of 0.30 and 0.82 for predicting no change", "least_change_taken_as_resolved": "0.45 eV"}}}, "warnings": ["Nothing tests how far the two crystals would react in time, or whether this interface could be grown. Other faces, endings or oxygen contents can give very different values."], "substrate": {"formula": "Ti2AlN", "space_group": "P6_3/mmc", "lattice_lengths_A": [2.975, 2.975, 13.605], "face": "(0001)", "cells_in_the_ending": 1, "outer_planes_before_relaxing": "Ti, N at 1.2 Å, Ti at 2.3 Å", "on_the_relaxed_bare_face": "each element's outermost atom lies at a depth of 0.0 Å for Ti, 1.1 Å for N and 4.5 Å for Al", "bare_work_function_eV": 4.87}, "film": {"formula": "NbSi2", "space_group": "P6_222", "lattice_lengths_A": [4.785, 4.785, 6.576], "face": "(10-11)", "cells_in_the_ending": 1, "outer_planes_before_relaxing": "Si₂, Si at 0.7 Å, NbSi at 1.2 Å, Nb at 1.8 Å", "on_the_relaxed_bare_face": "each element's outermost atom lies at a depth of 0.0 Å for Si and 1.3 Å for Nb", "note": "The lattice lengths are the unstrained crystal's, and the bare levels the strained film's.", "bare_work_function_eV": 5.08}, "fit": "3 cells of NbSi₂(10-11) on 15 of Ti₂AlN(0001), with [01-1-1] along [7-5-20], in 115.0 Å² and 228 atoms; the film is strained by +3.6% and −0.5% in the plane and −0.3% along its normal", "values": {"work_of_separation_J_per_m2": 4.48, "shortest_distance_across_A": 2.39, "contact_potential_eV": 0.21}, "standard_errors": {"work_of_separation_J_per_m2": 0.15, "contact_potential_eV": 0.17}, "definitions": {"work_of_separation_J_per_m2": "The energy to part the interface into two relaxed slabs, with the film still strained.", "shortest_distance_across_A": "The shortest distance between an atom of the substrate and one of the film.", "contact_potential_eV": "The film's work function less the substrate's, on the bare faces that join.", "standard_errors": "Rough allowances for tied endings, a field in a slab, charge in r²SCAN's bands or a semimetal's gap on the k-mesh. They aren't statistical, and leave out the method's own error."}, "search": ["the learned potential PET-MAD, with D3's dispersion, relaxed 96 placings of 6 pairs of endings, and has a work of separation of 5.15 J/m² for this one", "Ti₂AlN ends, before relaxing and in one cell of its face, in Ti, N at 1.2 Å, Ti at 2.3 Å", "NbSi₂ ends, before relaxing and in one cell of its face, in Si₂, Si at 0.7 Å, NbSi at 1.2 Å, Nb at 1.8 Å", "NbSi₂ is chiral, and the search may have laid it in either hand"], "other_endings": ["in the same DFT with NbSi₂ ending in Si, Si at 0.7 Å, NbSi at 1.2 Å, Nb at 1.8 Å (the cut goes through a plane of Si₂, and leaves it partly filled, with Si), which ranks 0.16 J/m² behind: contact potential −0.14 eV and work of separation 4.19 J/m², with a bare work function of 4.73 eV for NbSi₂ and Si–Ti nearest across (its joined cell's furthest atom, of Si, moved 1.37 Å; less sure, for a rearranged joined cell)", "in the same DFT with NbSi₂ ending in Si, NbSi at 0.5 Å, Nb at 1.1 Å, NbSi at 1.7 Å, which ranks 0.18 J/m² behind: contact potential −0.30 eV and work of separation 4.29 J/m², with a bare work function of 4.57 eV for NbSi₂ and Si–Ti nearest across (its joined cell's furthest atom, of Si, moved 1.28 Å; less sure, for a rearranged joined cell)", "another pair of endings ties with the first, in this ranking or in the potential's alone, so its values could have come first"], "bonding": "shortest distance across 2.39 Å (Si–Ti, the film's atom first); contacts within 1.17 times their covalent radii and 0.7 Å of both atoms' shortest: Si–Ti 30.4 per nm² at 2.39–3.12 Å, Nb–Ti 5.2 per nm² at 2.90–3.22 Å", "structure": {"cell_A": [[-2.975, 10.306, 0.0], [-10.413, -2.577, 0.0], [0.0, 0.0, 40.32]], "symbols": "Al Ti N Ti Al Ti N Ti Al Ti N Ti Al Ti N Ti Al Ti N Ti Al Ti N Ti Al Ti N Ti Al Ti N Ti Al Ti N Ti Al Ti N Ti Al Ti N Ti Al Ti N Ti Al Ti N Ti Al Ti N Ti Al Ti N Ti Al Ti N Ti Al Ti N Ti Al Ti N Ti Al Ti N Ti Al Ti N Ti Al Ti N Ti Al Ti N Ti Al Ti N Ti Al Ti N Ti Al Ti N Ti Al Ti N Ti Al Ti N Ti Al Ti N Ti Al Ti N Ti Al Ti N Ti Si Si Nb Nb Nb Si Si Si Si Si Si Nb Nb Nb Si Si Si Si Si Si Nb Nb Nb Si Si Si Si Si Si Nb Nb Nb Si Si Si Si Si Si Nb Nb Nb Si Si Si Si Si Si Nb Nb Nb Si Si Si Si Si Si Nb Nb Nb Si Si Si Si Si Si Nb Nb Nb Si Si Si Si Si Si Nb Nb Nb Si Si Si Si Si Si Nb Nb Nb Si Si Si Si Si Si Nb Nb Nb Si Si Si Si Si Si Nb Nb Nb Si Si Si Si", "substrate_atoms": 120, "positions_from_the_learned_potential_A": [[-8.92, 1.71, 7.13], [-7.44, 0.86, 9.36], [-8.93, 0.0, 10.53], [-8.93, 1.72, 11.69], [-7.44, 0.86, 13.89], [-8.93, 1.69, 16.09], [-8.92, -0.0, 17.26], [-7.45, 0.88, 18.43], [-10.41, 4.29, 7.13], [-8.93, 3.43, 9.36], [-10.41, 2.58, 10.53], [-10.41, 4.29, 11.69], [-8.93, 3.44, 13.89], [-10.42, 4.29, 16.08], [-10.43, 2.55, 17.2], [-8.92, 3.37, 18.3], [-11.9, 6.87, 7.13], [-10.41, 6.01, 9.36], [-11.9, 5.15, 10.53], [-11.9, 6.87, 11.69], [-10.41, 6.01, 13.89], [-11.88, 6.86, 16.11], [-11.93, 5.14, 17.22], [-10.47, 5.92, 18.49], [-5.95, 1.71, 7.13], [-4.46, 0.86, 9.36], [-5.95, 0.0, 10.53], [-5.95, 1.72, 11.69], [-4.46, 0.86, 13.89], [-5.94, 1.69, 16.09], [-5.94, -0.0, 17.33], [-4.44, 0.96, 18.46], [-7.44, 4.29, 7.13], [-5.95, 3.43, 9.36], [-7.44, 2.58, 10.53], [-7.44, 4.29, 11.69], [-5.95, 3.44, 13.89], [-7.43, 4.3, 16.1], [-7.43, 2.55, 17.19], [-5.98, 3.4, 18.36], [-8.92, 6.87, 7.13], [-7.44, 6.01, 9.36], [-8.93, 5.15, 10.53], [-8.93, 6.87, 11.69], [-7.44, 6.01, 13.89], [-8.92, 6.86, 16.15], [-8.95, 5.14, 17.28], [-7.51, 5.96, 18.54], [-7.44, -0.86, 7.13], [-8.93, 8.59, 9.36], [-10.41, 7.73, 10.53], [-7.44, -0.86, 11.69], [-8.93, 8.59, 13.89], [-7.41, -0.87, 16.13], [-10.39, 7.7, 17.31], [-8.94, 8.58, 18.55], [-2.97, 1.71, 7.13], [-1.49, 0.86, 9.36], [-2.98, 0.0, 10.53], [-2.98, 1.72, 11.69], [-1.49, 0.86, 13.89], [-2.97, 1.72, 16.09], [-2.98, 0.04, 17.26], [-1.42, 0.87, 18.34], [-4.46, 4.29, 7.13], [-2.98, 3.43, 9.36], [-4.46, 2.58, 10.53], [-4.46, 4.29, 11.69], [-2.98, 3.44, 13.89], [-4.48, 4.31, 16.11], [-4.44, 2.59, 17.2], [-2.93, 3.48, 18.4], [-5.95, 6.87, 7.13], [-4.46, 6.01, 9.36], [-5.95, 5.15, 10.53], [-5.95, 6.87, 11.69], [-4.46, 6.01, 13.89], [-5.97, 6.86, 16.16], [-5.96, 5.16, 17.32], [-4.49, 6.05, 18.48], [-4.46, -0.86, 7.13], [-5.95, 8.59, 9.36], [-7.44, 7.73, 10.53], [-4.46, -0.86, 11.69], [-5.95, 8.59, 13.89], [-4.47, -0.85, 16.14], [-7.45, 7.73, 17.27], [-5.96, 8.66, 18.45], [-10.41, -0.86, 7.13], [-8.93, -1.72, 9.36], [-0.0, 0.0, 10.53], [-10.41, -0.86, 11.69], [-8.93, -1.72, 13.89], [-10.39, -0.85, 16.09], [-13.36, 7.72, 17.21], [-8.91, -1.72, 18.38], [-1.49, 4.29, 7.13], [-10.41, 0.86, 9.36], [-1.49, 2.58, 10.53], [-1.49, 4.29, 11.69], [-10.41, 0.86, 13.89], [-1.49, 4.29, 16.09], [-1.46, 2.58, 17.24], [-10.43, 0.87, 18.54], [-2.97, 6.87, 7.13], [-11.9, 3.43, 9.36], [-2.98, 5.15, 10.53], [-2.98, 6.87, 11.69], [-11.9, 3.44, 13.89], [-3.0, 6.88, 16.1], [-3.03, 5.17, 17.24], [-11.93, 3.39, 18.34], [-4.46, 9.44, 7.13], [-2.98, 8.59, 9.36], [-4.46, 7.73, 10.53], [-4.46, 9.45, 11.69], [-2.98, 8.59, 13.89], [-4.47, 9.44, 16.11], [-4.48, 7.73, 17.27], [-3.02, 8.62, 18.44], [-5.29, 7.84, 33.19], [-12.47, 4.94, 32.63], [-2.38, 1.85, 32.63], [-3.46, 9.67, 32.1], [-2.76, 4.97, 31.55], [-3.06, -0.62, 31.87], [-4.08, 7.17, 31.14], [-1.11, 1.23, 30.42], [-11.26, 4.21, 30.38], [-12.56, 6.35, 29.79], [-1.52, 4.16, 29.33], [-4.68, 8.94, 29.27], [-2.78, 6.39, 28.67], [-2.09, 1.7, 28.08], [-10.28, -2.22, 28.07], [-11.33, 5.62, 27.59], [-3.4, 8.27, 26.98], [-5.61, 9.55, 26.93], [-11.88, 3.07, 26.32], [-0.86, 0.92, 25.81], [-4.02, 5.68, 25.79], [-10.03, 4.88, 25.2], [-4.41, 8.77, 24.64], [-2.18, 7.42, 24.69], [-2.71, 0.62, 24.07], [-2.7, 5.04, 23.52], [-9.93, -2.29, 23.41], [-6.24, 8.41, 22.81], [-3.15, 8.0, 22.43], [-11.29, 4.15, 22.5], [-1.46, -0.13, 21.66], [-3.65, 5.5, 21.22], [-1.45, 4.24, 20.81], [-4.87, 7.67, 20.59], [-2.48, 1.78, 20.28], [-12.38, 4.83, 20.34], [-10.25, -0.75, 33.19], [-7.02, -1.08, 32.63], [-10.32, 3.57, 32.63], [-8.42, 1.08, 32.1], [-10.69, 6.68, 31.55], [-10.99, 1.1, 31.87], [-9.04, -1.42, 31.14], [-9.04, 2.95, 30.42], [-8.78, 8.51, 30.38], [-7.11, 0.33, 29.79], [-9.45, 5.88, 29.33], [-9.64, 0.35, 29.27], [-10.71, 8.1, 28.67], [-10.02, 3.42, 28.08], [-7.8, 2.07, 28.07], [-5.87, -0.4, 27.59], [-8.36, -0.31, 26.98], [-10.57, 0.96, 26.93], [-9.4, 7.36, 26.32], [-8.79, 2.63, 25.81], [-11.95, 7.4, 25.79], [-7.55, 9.17, 25.19], [-9.36, 0.16, 24.63], [-7.1, -1.2, 24.67], [-10.62, 2.31, 24.07], [-10.66, 6.72, 23.44], [-7.43, 2.03, 23.4], [-0.74, 2.43, 22.75], [-8.12, -0.59, 22.57], [-8.84, 8.52, 22.27], [-9.31, 1.58, 21.54], [-11.66, 7.25, 21.12], [-9.21, 6.31, 20.72], [-10.21, -0.94, 20.47], [-10.17, 3.81, 20.3], [-7.64, -0.73, 20.33], [-7.77, 3.54, 33.19], [-4.54, 3.22, 32.63], [-7.84, 7.87, 32.63], [-5.94, 5.37, 32.1], [-5.23, 0.67, 31.55], [-8.51, 5.4, 31.87], [-6.56, 2.87, 31.14], [-6.56, 7.24, 30.42], [-3.32, 2.5, 30.38], [-4.63, 4.63, 29.79], [-3.99, -0.14, 29.33], [-7.16, 4.64, 29.27], [-5.26, 2.09, 28.67], [-7.54, 7.72, 28.08], [-5.32, 6.37, 28.07], [-3.39, 3.9, 27.59], [-5.88, 3.98, 26.98], [-8.09, 5.25, 26.93], [-3.95, 1.35, 26.32], [-6.31, 6.93, 25.81], [-6.5, 1.39, 25.79], [-2.1, 3.15, 25.22], [-6.91, 4.47, 24.64], [-4.67, 3.12, 24.69], [-8.19, 6.69, 24.06], [-5.18, 0.74, 23.46], [-4.91, 6.33, 23.47], [-8.71, 4.15, 22.75], [-5.61, 3.7, 22.46], [-3.3, 2.54, 22.5], [-6.84, 5.87, 21.83], [-6.14, 1.3, 21.13], [-4.04, -0.22, 20.84], [-7.46, 3.6, 20.51], [-7.32, 7.76, 20.32], [-4.52, 3.12, 20.33]], "relaxed_positions_A": [[-8.92, 1.71, 7.13], [-7.44, 0.86, 9.36], [-8.93, 0.0, 10.53], [-8.93, 1.72, 11.69], [-7.44, 0.86, 13.89], [-8.93, 1.69, 16.11], [-8.92, -0.0, 17.28], [-7.45, 0.89, 18.45], [-10.41, 4.29, 7.13], [-8.93, 3.43, 9.36], [-10.41, 2.58, 10.53], [-10.41, 4.29, 11.69], [-8.93, 3.44, 13.89], [-10.42, 4.29, 16.11], [-10.41, 2.55, 17.24], [-8.91, 3.36, 18.38], [-11.9, 6.87, 7.13], [-10.41, 6.01, 9.36], [-11.9, 5.15, 10.53], [-11.9, 6.87, 11.69], [-10.41, 6.01, 13.89], [-11.89, 6.86, 16.13], [-11.92, 5.14, 17.25], [-10.46, 5.94, 18.49], [-5.95, 1.71, 7.13], [-4.46, 0.86, 9.36], [-5.95, 0.0, 10.53], [-5.95, 1.72, 11.69], [-4.46, 0.86, 13.89], [-5.94, 1.7, 16.11], [-5.95, -0.0, 17.34], [-4.45, 0.94, 18.47], [-7.44, 4.29, 7.13], [-5.95, 3.43, 9.36], [-7.44, 2.58, 10.53], [-7.44, 4.29, 11.69], [-5.95, 3.44, 13.89], [-7.44, 4.31, 16.13], [-7.43, 2.56, 17.22], [-5.99, 3.41, 18.4], [-8.92, 6.87, 7.13], [-7.44, 6.01, 9.36], [-8.93, 5.15, 10.53], [-8.93, 6.87, 11.69], [-7.44, 6.01, 13.89], [-8.93, 6.87, 16.15], [-8.94, 5.13, 17.31], [-7.51, 6.0, 18.55], [-7.44, -0.86, 7.13], [-8.93, 8.59, 9.36], [-10.41, 7.73, 10.53], [-7.44, -0.86, 11.69], [-8.93, 8.59, 13.89], [-7.41, -0.87, 16.13], [-10.39, 7.71, 17.32], [-8.97, 8.57, 18.58], [-2.97, 1.71, 7.13], [-1.49, 0.86, 9.36], [-2.98, 0.0, 10.53], [-2.98, 1.72, 11.69], [-1.49, 0.86, 13.89], [-2.97, 1.73, 16.11], [-2.98, 0.04, 17.29], [-1.41, 0.88, 18.39], [-4.46, 4.29, 7.13], [-2.98, 3.43, 9.36], [-4.46, 2.58, 10.53], [-4.46, 4.29, 11.69], [-2.98, 3.44, 13.89], [-4.48, 4.31, 16.13], [-4.45, 2.59, 17.23], [-2.92, 3.47, 18.45], [-5.95, 6.87, 7.13], [-4.46, 6.01, 9.36], [-5.95, 5.15, 10.53], [-5.95, 6.87, 11.69], [-4.46, 6.01, 13.89], [-5.97, 6.87, 16.17], [-5.96, 5.16, 17.36], [-4.47, 6.06, 18.52], [-4.46, -0.86, 7.13], [-5.95, 8.59, 9.36], [-7.44, 7.73, 10.53], [-4.46, -0.86, 11.69], [-5.95, 8.59, 13.89], [-4.47, -0.86, 16.16], [-7.46, 7.73, 17.29], [-5.94, 8.65, 18.48], [-10.41, -0.86, 7.13], [-8.93, -1.72, 9.36], [-0.0, 0.0, 10.53], [-10.41, -0.86, 11.69], [-8.93, -1.72, 13.89], [-10.4, -0.85, 16.1], [-13.36, 7.73, 17.24], [-8.92, -1.73, 18.4], [-1.49, 4.29, 7.13], [-10.41, 0.86, 9.36], [-1.49, 2.58, 10.53], [-1.49, 4.29, 11.69], [-10.41, 0.86, 13.89], [-1.49, 4.29, 16.12], [-1.45, 2.58, 17.27], [-10.4, 0.86, 18.57], [-2.97, 6.87, 7.13], [-11.9, 3.43, 9.36], [-2.98, 5.15, 10.53], [-2.98, 6.87, 11.69], [-11.9, 3.44, 13.89], [-2.99, 6.88, 16.12], [-3.02, 5.18, 17.28], [-11.91, 3.39, 18.4], [-4.46, 9.44, 7.13], [-2.98, 8.59, 9.36], [-4.46, 7.73, 10.53], [-4.46, 9.45, 11.69], [-2.98, 8.59, 13.89], [-4.47, 9.45, 16.13], [-4.47, 7.74, 17.28], [-3.02, 8.64, 18.47], [-5.3, 7.84, 33.26], [-12.48, 4.93, 32.7], [-2.39, 1.85, 32.71], [-3.47, 9.67, 32.17], [-2.76, 4.96, 31.62], [-3.07, -0.62, 31.95], [-4.09, 7.17, 31.21], [-1.12, 1.23, 30.49], [-11.26, 4.21, 30.45], [-12.57, 6.35, 29.86], [-1.52, 4.16, 29.4], [-4.68, 8.94, 29.34], [-2.78, 6.39, 28.74], [-2.1, 1.7, 28.15], [-10.29, -2.22, 28.14], [-11.33, 5.62, 27.66], [-3.4, 8.27, 27.05], [-5.61, 9.55, 27.0], [-11.89, 3.07, 26.39], [-0.86, 0.92, 25.88], [-4.03, 5.68, 25.86], [-10.03, 4.87, 25.26], [-4.42, 8.77, 24.7], [-2.18, 7.43, 24.73], [-2.72, 0.64, 24.14], [-2.71, 5.03, 23.57], [-9.95, -2.32, 23.48], [-6.26, 8.44, 22.85], [-3.19, 7.98, 22.47], [-11.33, 4.12, 22.52], [-1.44, -0.13, 21.72], [-3.63, 5.49, 21.24], [-1.43, 4.22, 20.84], [-4.91, 7.64, 20.65], [-2.5, 1.77, 20.33], [-12.38, 4.87, 20.36], [-10.26, -0.75, 33.26], [-7.03, -1.08, 32.7], [-10.32, 3.57, 32.71], [-8.43, 1.08, 32.17], [-10.7, 6.68, 31.62], [-11.0, 1.1, 31.95], [-9.05, -1.42, 31.21], [-9.05, 2.94, 30.49], [-8.78, 8.51, 30.45], [-7.11, 0.33, 29.86], [-9.46, 5.88, 29.4], [-9.64, 0.35, 29.34], [-10.72, 8.1, 28.74], [-10.03, 3.42, 28.15], [-7.81, 2.07, 28.14], [-5.88, -0.4, 27.66], [-8.36, -0.31, 27.05], [-10.57, 0.96, 27.0], [-9.41, 7.36, 26.39], [-8.8, 2.63, 25.88], [-11.96, 7.4, 25.86], [-7.56, 9.17, 25.25], [-9.37, 0.16, 24.68], [-7.11, -1.18, 24.73], [-10.65, 2.33, 24.18], [-10.67, 6.71, 23.49], [-7.46, 2.01, 23.45], [-0.76, 2.42, 22.79], [-8.21, -0.69, 22.6], [-8.84, 8.52, 22.32], [-9.28, 1.57, 21.5], [-11.65, 7.24, 21.13], [-9.21, 6.38, 20.7], [-10.22, -0.95, 20.51], [-10.13, 3.89, 20.37], [-7.68, -0.68, 20.37], [-7.78, 3.54, 33.26], [-4.55, 3.22, 32.7], [-7.84, 7.87, 32.71], [-5.95, 5.37, 32.17], [-5.24, 0.67, 31.62], [-8.52, 5.4, 31.95], [-6.57, 2.87, 31.21], [-6.57, 7.24, 30.49], [-3.33, 2.5, 30.45], [-4.63, 4.63, 29.86], [-4.0, -0.14, 29.4], [-7.16, 4.64, 29.34], [-5.26, 2.09, 28.74], [-7.55, 7.72, 28.15], [-5.33, 6.37, 28.14], [-3.4, 3.9, 27.66], [-5.88, 3.98, 27.05], [-8.09, 5.25, 27.0], [-3.95, 1.35, 26.39], [-6.32, 6.93, 25.88], [-6.51, 1.39, 25.86], [-2.1, 3.15, 25.28], [-6.92, 4.47, 24.69], [-4.68, 3.13, 24.74], [-8.2, 6.69, 24.13], [-5.18, 0.77, 23.52], [-4.93, 6.33, 23.52], [-8.74, 4.13, 22.79], [-5.66, 3.7, 22.49], [-3.32, 2.56, 22.52], [-6.86, 5.89, 21.89], [-6.14, 1.28, 21.16], [-4.04, -0.21, 20.91], [-7.41, 3.63, 20.57], [-7.31, 7.79, 20.36], [-4.55, 3.13, 20.35]], "largest_force_eV_per_A": 0.032}, "run_times": ["structure search with the learned potential PET-MAD and D3 (228 atoms): 776 s on 16 vCPUs (AMD EPYC).", "r²SCAN+rVV10 relaxation of a slab in our DFT code, 7 runs (108 to 228 atoms): 97 to 770 s each on 16 vCPUs (AMD EPYC, Intel Xeon).", "r²SCAN+rVV10 single point of a slab in our DFT code, 3 runs (228 atoms): 255 to 349 s each on 60 vCPUs (AMD EPYC, Intel Xeon).", "r²SCAN+rVV10 single point of a slab in our DFT code, 4 runs (108 to 120 atoms): 120 to 265 s each on 16 vCPUs (AMD EPYC, Intel Xeon)."]}